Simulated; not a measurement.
{"material": "amorphous GeO₂", "defect": "interstitial C", "method": "These results are calculated by density functional theory, in the hybrid HSE06 unless a key names another functional. The film is modelled by 6 periodic cells, with no surface, which were chosen from 11 for a low energy and a wide gap. First the learned potential PET-MAD-S 1.6 quenched them from the melt at about 60 K/ps, with springs to keep hot anions from pairing. r²SCAN then aged each by keeping whichever of over 100 local disturbances lowered it, and r²SCAN+rVV10 relaxed it to zero stress. Plain r²SCAN then relaxed its atoms once more. Each site is a random hollow of a cell. The film only relaxes about the defect, and isn't melted or annealed with it, so an impurity that was there during growth may be bonded otherwise. The search can move the defect by a bond or more, and to another place at each charge. Our plane-wave PAW DFT code relaxed each charge at fixed volume and spin, first in r²SCAN (500 eV) from distorted starts and from the neighbouring charges' structures, and then in HSE06 (450 eV) from the best of those, at the k-point (¼, ¼, ¼), with Γ too for the band edges. Spin–orbit coupling and zero-point motion are left out. Charged cells have Kumagai and Oba's correction, and vertical levels that of Gake et al., both in our own code, with the film's dielectric constants from perturbation theory in r²SCAN, at Γ in one to three of its cells. A carrier that is trapped away from the defect gets a point charge of its own, even in a neutral cell. Where such a neutral has one pair and no spin, the defect's point charge is shifted by the dipole of the ions' moves. With a distant carrier the correction is rough, and can be off by more than the error stated below.", "known_error": "In our tests, mostly on vacancies, H and main-group guests in oxides and nitrides, a site's thermodynamic level in HSE06 moved by 0.05 eV in VASP at the same structures (root mean square), by 0.2 in a cell four times as large, and by 0.2 with 60% more starts, which moved a mean of six sites by 0.1. Most hardly moved, and a few by 1 eV or more. Those starts moved HSE06's vertical levels by 0.4 eV, and formation energies in both HSE06 and r²SCAN by 0.2, apart from two sites in Si₃N₄. Where we compared them, HSE06's gaps of such cells lay from about 1.5 eV under measured ones (SiO₂ and AlN) to about 1 over (Nb₂O₅), so whether a level near an edge is in a real film's gap isn't settled.", "check_against_measurements": "In HSE06, eleven vertical levels in amorphous oxides were 0.9 eV from measured absorption, photoemission and detrapping energies (root mean square), which misses our bar of 0.6, though an absorption also has the attraction that these leave out. The error in a change was 1.2 eV, against 2.1 for predicting none. HSE06's thermodynamic levels in two silicate glasses failed against redox potentials in melts: under 80% of pairs were in order, and changes were worse than predicting none. A melt compensates each charge and these cells don't, and the errors follow the defect's charge, by about 1 eV for each unit.", "definitions": "A level is the Fermi level at which two relaxed charges are equal in energy, whatever barrier lies between them. A vertical level keeps the atoms of its first charge, and has no attraction between electron and hole. Each method's edges are its own highest filled and lowest empty levels of the same cell with nothing added. They can be tail states, and they and the film's own traps can lie on the miscoordinated atoms that a fast quench leaves. U is the level at which a charge gains an electron less that at which it loses one. It is given only at sites where every carrier is on or beside the defect, and the spin on the C changes in both steps with no bond between anions made or broken, so its mean needn't be the difference of the mean levels. A carrier counts as spread if under about half of it lies in a sphere of 15 atoms' volume. So small a cell can't hold a shallow, hydrogen-like state. A state with no unpaired electron is spin-restricted. Each method has its own state of each charge, which is the lowest that it found before any correction, except that one with a spread carrier has to be 0.7 eV lower to count, and one with a carrier trapped elsewhere 0.5 eV. Charges that weren't tried can be lower, as the film itself can trap further carriers. A bond is any contact within 0.45 Å of the covalent radii's sum that no third atom bridges at over 80°. But two cations, or two anions, that have two N or O neighbours in common count as bonded only if they share a filled orbital near the gap. Formation energies have the Fermi level at the method's own valence edge, and exchange atoms with graphite. They leave out what the glass itself gained, where undoing the defect shows a gain. If the C held all the change, its formal valence would be the charge. An atom's spin or share is that in its Voronoi cell. Where a state lists contacts between the film's cations, two that have an N or O neighbour in common appear only if they share a filled orbital near the gap. A real bond can be missing from that list.", "charges_tried": ["+2", "+1", "0", "−1", "−2"], "charges_left_out_as_too_large_for_the_cell": ["+4", "+3", "−3", "−4"], "site": "1 of 6", "place_angstrom": [4.56, 2.83, 4.4], "the_host_cells_atoms_by_number_of_bonds_in_r2scan": {"Ge": {"4": 36}, "O": {"2": 72}}, "structure_before_relaxing_made_from_the_r2scan_host": {"lattice_angstrom": [[11.444, -0.068, -0.373], [-0.068, 12.42, 0.459], [-0.373, 0.459, 12.699]], "positions_angstrom": {"Ge1": [3.76, 1.46, 8.54], "Ge2": [0.64, 10.19, 10.14], "Ge3": [9.76, 11.11, 5.65], "Ge4": [7.08, 12.01, 9.67], "Ge5": [5.91, 4.74, 8.58], "Ge6": [6.96, 0.12, 1.42], "Ge7": [3.32, 8.8, 7.38], "Ge8": [0.88, 7.41, 3.14], "Ge9": [10.49, 8.45, 7.55], "Ge10": [5.76, 1.45, 11.22], "Ge11": [6.03, 5.96, 5.7], "Ge12": [4.54, 4.21, 11.34], "Ge13": [0.27, 11.69, 3.42], "Ge14": [8.16, 3.76, 5.12], "Ge15": [1.44, 3.83, 12.11], "Ge16": [4.86, 7.42, 12.42], "Ge17": [2.68, 9.98, 2.54], "Ge18": [5.54, 9.24, 9.69], "Ge19": [11.09, 4.19, 6.23], "Ge20": [-0.17, 1.21, 6.78], "Ge21": [9.24, 10.26, 10.93], "Ge22": [9.39, 7.96, 2.38], "Ge23": [6.57, 2.08, 7.36], "Ge24": [7.41, 10.18, 3.67], "Ge25": [11.04, 1.77, 0.88], "Ge26": [1.26, 6.89, 6.11], "Ge27": [7.54, 7.35, 8.1], "Ge28": [8.21, 2.91, 2.11], "Ge29": [0.89, 6.27, 0.23], "Ge30": [9.81, 11.58, 0.73], "Ge31": [2.2, 9.34, 12.5], "Ge32": [4.9, 8.51, 4.62], "Ge33": [7.41, 5.89, 1.35], "Ge34": [0.74, 2.91, 9.08], "Ge35": [9.13, 7.42, 12.09], "Ge36": [1.94, 11.64, 7.79], "O37": [2.0, 11.35, 3.38], "O38": [0.73, 11.54, 9.04], "O39": [10.75, 7.72, 3.42], "O40": [8.85, 8.56, 10.79], "O41": [8.56, 11.0, 12.35], "O42": [9.99, 7.98, 0.74], "O43": [-0.13, 2.69, 5.87], "O44": [2.2, 10.05, 10.9], "O45": [10.34, 1.03, 12.32], "O46": [4.0, 8.82, 8.98], "O47": [7.2, 0.84, 10.44], "O48": [-0.19, 7.68, 6.62], "O49": [9.27, 7.39, 8.2], "O50": [3.12, 3.36, 11.92], "O51": [4.82, 2.18, 7.36], "O52": [8.93, 3.19, 3.67], "O53": [0.53, 3.16, 10.78], "O54": [8.59, 9.48, 2.59], "O55": [8.43, 6.52, 2.62], "O56": [9.79, 12.65, 6.44], "O57": [5.65, 8.4, 11.22], "O58": [6.99, 0.42, 7.7], "O59": [0.75, 5.27, 5.72], "O60": [0.22, 4.37, 8.26], "O61": [11.0, 10.74, 1.7], "O62": [6.97, 1.68, 2.2], "O63": [11.59, 8.7, 8.89], "O64": [5.23, 5.09, 7.0], "O65": [6.9, 4.88, 4.66], "O66": [10.4, 6.26, 11.86], "O67": [4.81, 5.71, 12.12], "O68": [1.22, 12.79, 6.71], "O69": [9.61, 2.77, 1.06], "O70": [6.83, 8.86, 8.59], "O71": [6.88, 6.09, 9.13], "O72": [2.57, 7.23, 7.22], "O73": [4.83, 6.77, 4.71], "O74": [4.55, 9.16, 6.2], "O75": [8.69, -0.15, 1.33], "O76": [0.0, 0.98, 2.76], "O77": [1.9, 7.39, 4.55], "O78": [6.58, 8.83, 4.34], "O79": [4.05, 9.3, 3.34], "O80": [2.1, 10.03, 7.13], "O81": [0.99, 2.8, 0.84], "O82": [7.37, 2.39, 5.86], "O83": [7.71, 6.5, 12.42], "O84": [2.35, 2.47, 8.58], "O85": [0.73, 8.37, 12.38], "O86": [6.99, 3.35, 8.51], "O87": [9.37, 4.56, 6.12], "O88": [4.39, 1.25, 10.16], "O89": [9.79, 9.9, 6.9], "O90": [6.29, 11.24, 2.87], "O91": [8.56, 11.1, 9.56], "O92": [7.15, 7.08, 6.42], "O93": [11.1, 10.93, 4.53], "O94": [5.89, 3.14, 11.66], "O95": [1.48, 8.75, 2.23], "O96": [4.52, 4.48, 9.6], "O97": [3.01, 10.24, 0.84], "O98": [10.94, 10.61, 10.99], "O99": [3.29, 8.02, 12.79], "O100": [8.21, 11.12, 4.89], "O101": [0.92, 6.08, 1.99], "O102": [5.96, 0.07, 0.0], "O103": [3.44, 12.25, 8.41], "O104": [5.73, 10.94, 10.03], "O105": [7.15, 4.21, 1.62], "O106": [1.58, 5.57, 12.19], "O107": [-0.32, 1.65, 8.48], "O108": [6.05, 6.98, 1.27], "C109": [4.56, 2.83, 4.4]}}, "gap_in_hse06_ev": 5.41, "gap_in_r2scan_ev": 4.13, "levels": [{"charges": "+2/+1", "above_valence_edge_in_hse06_ev": 3.07, "below_conduction_edge_in_hse06_ev": 2.34, "above_valence_edge_in_r2scan_ev": 1.94}, {"charges": "+1/0", "above_valence_edge_in_hse06_ev": 2.19, "below_conduction_edge_in_hse06_ev": 3.21, "above_valence_edge_in_r2scan_ev": 1.37}, {"charges": "0/−1", "above_valence_edge_in_hse06_ev": 5.16, "below_conduction_edge_in_hse06_ev": 0.25, "above_valence_edge_in_r2scan_ev": 4.24, "notes_on_hse06": ["Here a carrier lies mainly on the film's atoms beyond the defect's first neighbours at charge −1, in a trap that the film has anyway or that the defect made."]}, {"charges": "−1/−2", "above_valence_edge_in_hse06_ev": null, "below_conduction_edge_in_hse06_ev": null, "above_valence_edge_in_r2scan_ev": 4.73, "notes_on_hse06": ["Here there is no value, as our model of point charges can't reliably place the carriers of charge −2."]}, {"charges": "+2/0", "above_valence_edge_in_hse06_ev": 2.63, "below_conduction_edge_in_hse06_ev": 2.78, "above_valence_edge_in_r2scan_ev": 1.66}], "vertical_levels": [{"from_charge": "+1", "to_charge": "+2", "above_valence_edge_in_hse06_ev": -0.42, "below_conduction_edge_in_hse06_ev": 5.82, "notes_on_hse06": ["Here it lies within the valence band."]}, {"from_charge": "+1", "to_charge": "0", "above_valence_edge_in_hse06_ev": 3.38, "below_conduction_edge_in_hse06_ev": 2.03}, {"from_charge": "0", "to_charge": "+1", "above_valence_edge_in_hse06_ev": 1.13, "below_conduction_edge_in_hse06_ev": 4.28}], "u_by_charge_in_hse06_ev": {"+1": -0.88}, "states_in_hse06": [{"charge": "+2", "unpaired_electrons": 0, "carriers": "on or beside the defect", "lowest_of_the_charges_tried_at_fermi_levels": "unknown, as one charge has no reliable energy", "formation_energy_in_r2scan_ev": -0.91, "correction_included_in_hse06_ev": 1.26, "bonds_of_the_added_C": "O at 1.11, Ge at 2.17 Å", "other_minima": [{"uncorrected_energy_over_this_in_hse06_ev": 0.1, "unpaired_electrons": 0}], "unpaired_electrons_tried_in_either_method": [0, 2], "starts": {"HSE06": 2, "r²SCAN": 23}, "largest_force_ev_per_angstrom": 0.022, "relaxed_positions_of_atoms_that_moved_over_0.15_angstrom": {"Ge1": [2.96, 0.67, 9.21], "Ge2": [0.88, 10.19, 10.21], "Ge4": [6.88, 11.87, 9.56], "Ge5": [5.69, 4.71, 8.51], "Ge10": [5.47, 1.23, 11.25], "Ge12": [4.34, 4.21, 11.31], "Ge14": [8.38, 3.84, 5.2], "Ge15": [1.26, 3.87, 12.09], "Ge16": [4.7, 7.28, 12.55], "Ge18": [5.45, 8.99, 9.74], "Ge21": [9.28, 10.39, 10.77], "Ge23": [6.73, 1.93, 7.21], "Ge27": [7.65, 7.12, 8.06], "Ge31": [2.18, 9.31, 12.75], "Ge34": [0.51, 2.78, 9.23], "Ge36": [2.16, 11.68, 7.55], "O38": [1.61, 11.69, 9.32], "O41": [8.67, 11.16, 12.2], "O44": [2.32, 10.03, 11.14], "O47": [6.81, 0.76, 10.25], "O50": [2.89, 3.34, 11.75], "O51": [4.47, 1.83, 4.84], "O53": [0.21, 3.17, 10.88], "O57": [5.43, 8.21, 11.28], "O58": [6.71, 0.26, 7.54], "O59": [1.0, 5.18, 5.83], "O63": [11.89, 8.86, 8.73], "O64": [5.04, 5.21, 6.98], "O65": [6.82, 4.56, 4.92], "O66": [10.32, 6.36, 11.77], "O67": [4.67, 5.55, 12.33], "O68": [1.01, 12.64, 6.72], "O70": [6.73, 8.44, 8.71], "O71": [7.16, 5.61, 8.85], "O74": [4.78, 8.96, 6.28], "O78": [6.6, 8.71, 4.15], "O79": [3.98, 9.45, 3.64], "O80": [2.33, 10.1, 6.94], "O82": [8.07, 2.52, 6.35], "O84": [2.17, 2.19, 9.06], "O86": [5.99, 2.96, 8.36], "O87": [9.6, 4.8, 5.98], "O88": [3.97, 0.57, 10.57], "O89": [10.12, 10.01, 7.0], "O90": [6.36, 11.33, 3.02], "O91": [8.45, 11.16, 9.44], "O92": [7.25, 6.95, 6.37], "O94": [5.56, 2.96, 11.41], "O95": [1.65, 8.74, 2.16], "O96": [4.42, 4.83, 9.67], "O97": [3.17, 10.25, 0.96], "O98": [10.97, 10.81, 10.65], "O99": [3.16, 7.89, 13.0], "O100": [8.15, 10.83, 5.11], "O103": [3.54, 12.64, 8.08], "O104": [5.65, 10.71, 9.91], "O106": [1.46, 5.6, 12.07], "O107": [-0.44, 1.49, 8.52], "C109": [5.22, 1.87, 5.65]}}, {"charge": "+1", "unpaired_electrons": 1, "carriers": "on or beside the defect", "lowest_of_the_charges_tried_at_fermi_levels": "unknown, as one charge has no reliable energy", "formation_energy_in_r2scan_ev": 1.03, "correction_included_in_hse06_ev": 0.39, "bonds_of_the_added_C": "O at 1.15, Ge at 2.12, Ge at 2.18 Å", "atoms_with_most_spin": [{"atom": "O51", "spin": 0.34, "from_the_added_atom_angstrom": 1.2, "bonds": "C at 1.15 Å"}, {"atom": "C109", "spin": 0.18}, {"atom": "Ge1", "spin": 0.12, "from_the_added_atom_angstrom": 2.2, "bonds": "O at 1.71, O at 1.71, O at 1.74, C at 2.18 Å"}, {"atom": "Ge23", "spin": 0.1, "from_the_added_atom_angstrom": 2.1, "bonds": "O at 1.70, O at 1.72, O at 1.73, C at 2.12 Å"}], "unpaired_electrons_tried_in_either_method": [1], "starts": {"HSE06": 1, "r²SCAN": 26}, "largest_force_ev_per_angstrom": 0.033, "relaxed_positions_of_atoms_that_moved_over_0.15_angstrom": {"Ge1": [3.6, 1.42, 8.66], "Ge14": [8.33, 3.85, 5.06], "Ge23": [6.78, 2.09, 7.29], "Ge34": [0.61, 2.89, 9.17], "O43": [-0.28, 2.66, 5.96], "O48": [-0.15, 7.41, 6.69], "O51": [4.12, 2.26, 5.91], "O56": [9.81, 12.51, 6.56], "O58": [6.84, 0.42, 7.69], "O59": [1.02, 5.1, 5.86], "O60": [0.09, 4.33, 8.34], "O82": [7.81, 2.43, 5.98], "O86": [6.8, 3.24, 8.58], "O87": [9.51, 4.76, 5.97], "O89": [9.87, 9.73, 6.79], "C109": [4.69, 2.11, 6.91]}}, {"charge": "0", "unpaired_electrons": 0, "carriers": "on or beside the defect", "lowest_of_the_charges_tried_at_fermi_levels": "unknown, as one charge has no reliable energy", "formation_energy_in_r2scan_ev": 2.41, "bonds_of_the_added_C": "O at 1.18, Ge at 1.99, Ge at 2.07 Å", "other_minima": [{"uncorrected_energy_over_this_in_hse06_ev": -0.14, "unpaired_electrons": 0, "carriers": "some trapped elsewhere in the film"}], "unpaired_electrons_tried_in_either_method": [0, 2], "starts": {"HSE06": 2, "r²SCAN": 28}, "largest_force_ev_per_angstrom": 0.011, "relaxed_positions_of_atoms_that_moved_over_0.15_angstrom": {"Ge9": [10.54, 8.3, 7.52], "Ge14": [8.37, 3.83, 5.1], "Ge23": [6.68, 2.09, 7.16], "Ge26": [1.39, 6.77, 6.14], "O38": [0.68, 11.43, 8.95], "O43": [-0.28, 2.65, 5.97], "O48": [-0.12, 7.41, 6.69], "O51": [4.07, 2.26, 5.87], "O56": [9.82, 12.49, 6.57], "O59": [1.06, 5.09, 5.88], "O60": [0.1, 4.31, 8.35], "O65": [6.9, 4.72, 4.77], "O82": [7.97, 2.44, 6.07], "O86": [6.74, 3.21, 8.54], "O87": [9.57, 4.81, 5.92], "O89": [9.84, 9.69, 6.75], "C109": [4.71, 2.09, 6.84]}}, {"charge": "−1", "unpaired_electrons": 1, "carriers": "some trapped elsewhere in the film", "lowest_of_the_charges_tried_at_fermi_levels": "unknown, as one charge has no reliable energy", "formation_energy_in_r2scan_ev": 6.65, "correction_included_in_hse06_ev": 0.21, "bonds_of_the_added_C": "O at 1.12 Å", "shortest_new_or_shortened_unbridged_contacts_between_the_films_cations": ["Ge1–Ge23 at 2.78 Å"], "atoms_with_most_spin": [{"atom": "Ge23", "spin": 0.39, "from_the_added_atom_angstrom": 4.1, "bonds": "O at 1.80, O at 1.83, O at 1.85, Ge at 2.78 Å"}, {"atom": "Ge1", "spin": 0.23, "from_the_added_atom_angstrom": 4.7, "bonds": "O at 1.81, O at 1.83, O at 1.83, Ge at 2.78 Å"}, {"atom": "O82", "spin": 0.11, "from_the_added_atom_angstrom": 4.6, "bonds": "Ge at 1.72, Ge at 1.83 Å"}], "other_minima": [{"uncorrected_energy_over_this_in_hse06_ev": 0.8, "unpaired_electrons": 1, "carriers": "some spread over the cell"}, {"uncorrected_energy_over_this_in_hse06_ev": 0.97, "unpaired_electrons": 1, "carriers": "on or beside the defect"}], "unpaired_electrons_tried_in_either_method": [1, 3], "starts": {"HSE06": 4, "r²SCAN": 32}, "largest_force_ev_per_angstrom": 0.011, "relaxed_positions_of_atoms_that_moved_over_0.15_angstrom": {"Ge1": [3.95, 1.57, 8.48], "Ge23": [6.31, 2.01, 7.07], "O48": [-0.17, 7.45, 6.68], "O51": [3.44, 2.49, 3.39], "O56": [9.86, 12.5, 6.58], "O58": [6.83, 0.38, 7.64], "O59": [0.93, 5.12, 5.81], "O65": [6.87, 4.7, 4.78], "O82": [7.79, 2.31, 6.05], "O86": [6.73, 3.22, 8.4], "O87": [9.48, 4.69, 6.01], "O88": [4.26, 1.16, 10.24], "O89": [9.79, 9.7, 6.73], "C109": [3.77, 3.29, 4.11]}}, {"charge": "−2", "unpaired_electrons": 0, "carriers": "some trapped elsewhere in the film", "lowest_of_the_charges_tried_at_fermi_levels": "unknown, as one charge has no reliable energy", "formation_energy_in_r2scan_ev": 11.38, "bonds_of_the_added_C": "O at 1.12 Å", "trapped_pairs": [{"what": "a pair of electrons", "mainly_on": [{"atom": "Ge23", "share": 0.24, "from_the_added_atom_angstrom": 3.9, "bonds": "O at 1.87, O at 1.90, O at 1.95 Å"}, {"atom": "Ge1", "share": 0.21, "from_the_added_atom_angstrom": 4.7, "bonds": "O at 1.87, O at 1.90, O at 1.90 Å"}, {"atom": "O86", "share": 0.16, "from_the_added_atom_angstrom": 5.0, "bonds": "Ge at 1.70, Ge at 1.95 Å"}]}, {"what": "a pair of electrons", "mainly_on": [{"atom": "Ge23", "share": 0.3, "from_the_added_atom_angstrom": 3.9, "bonds": "O at 1.87, O at 1.90, O at 1.95 Å"}, {"atom": "Ge1", "share": 0.26, "from_the_added_atom_angstrom": 4.7, "bonds": "O at 1.87, O at 1.90, O at 1.90 Å"}]}], "other_minima": [{"uncorrected_energy_over_this_in_hse06_ev": 1.21, "unpaired_electrons": 2, "carriers": "some away from the defect"}], "unpaired_electrons_tried_in_either_method": [0, 2], "starts": {"HSE06": 3, "r²SCAN": 28}, "largest_force_ev_per_angstrom": 0.015, "relaxed_positions_of_atoms_that_moved_over_0.15_angstrom": {"Ge1": [3.89, 1.65, 8.52], "Ge4": [7.05, 12.1, 9.52], "Ge5": [5.8, 4.59, 8.45], "Ge14": [8.43, 3.78, 5.17], "Ge20": [-0.24, 1.18, 6.93], "Ge23": [6.41, 1.98, 6.71], "Ge26": [1.39, 6.77, 6.2], "Ge27": [7.52, 7.2, 8.05], "Ge34": [0.6, 2.83, 9.23], "O43": [-0.21, 2.66, 6.01], "O48": [-0.12, 7.43, 6.72], "O51": [3.45, 2.42, 3.61], "O52": [9.07, 3.38, 3.59], "O53": [0.36, 3.24, 10.92], "O56": [9.85, 12.48, 6.58], "O58": [6.86, 0.37, 7.54], "O59": [1.1, 5.09, 5.97], "O60": [0.1, 4.32, 8.41], "O64": [5.07, 5.17, 6.95], "O65": [6.96, 4.69, 4.78], "O71": [6.88, 5.9, 9.01], "O73": [4.95, 6.74, 4.6], "O82": [8.17, 2.41, 6.13], "O84": [2.14, 2.24, 8.84], "O86": [6.68, 3.15, 8.25], "O87": [9.64, 4.86, 5.89], "O88": [4.25, 1.11, 10.31], "O89": [9.8, 9.66, 6.71], "O95": [1.43, 8.78, 2.38], "O104": [5.87, 10.88, 10.05], "O107": [-0.52, 1.63, 8.61], "C109": [3.87, 3.33, 4.1]}}]}